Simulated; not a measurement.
{"formula": "LaRuGeSi2", "space_group": "I4mm", "property": "optical response and colour of a metal", "method": {"name": "r²SCAN", "program": "dft", "known_error": "In our tests on 21 metals, its reflectance near 633 nm missed the measured one by 4 percentage points in the median, but by 19 to 28 in copper, TiN and AuAl₂, and in an earlier test by 38 in VN."}, "notes": ["The spectrum is that of independent particles, without local fields or spin–orbit coupling. The free electrons' damping isn't calculated, but taken as 0.1 eV. The transitions between bands are smeared by 0.1 eV, and their lifetimes, which would smooth peaks and dips, are left out.", "A reflectance is a flat surface's at normal incidence, and the colour is that of its mirror reflection in daylight. They and ε are means over polarisations. The film is free-standing and has that mean ε, and the sunlight is AM1.5G. The sphere is far smaller than the wavelength, and a value for a range is a mean over photon energy.", "r²SCAN misplaces the f levels of La, so the transitions from or to them are unreliable.", "The lowest plasmon is taken as the first energy at which ε₁ rises through zero with an ε₂ under 2, or under 5 if that zero is sharp. The strongest peak of energy loss can lie far higher. Over 8 eV ε₁ often grazes zero, so the plasmon can be many eV wide, and another zero could have counted. Its energy hasn't been tested against measurement."], "values": {"unscreened_plasma_energy_of_free_electrons_eV": 4.04, "least_unscreened_plasma_energy_over_polarisations_eV": 3.61, "polarisation_of_plasmon_and_onset": "along c", "lowest_plasmon_eV": 15.93, "interband_onset_eV": null, "reflectance_percent": {"450 nm": 49, "550 nm": 52, "633 nm": 56, "650 nm": 55}, "permittivity_at_633_nm": {"ε1": 0.54, "ε2": 25}, "interband_ε2": {"0.5 eV": 16, "0.75 eV": 24, "1 eV": 43, "1.25 eV": 24, "1.5 eV": 33, "2 eV": 24, "3 eV": 15, "5 eV": 11}, "colour_CIELAB": {"L*": 78, "a*": 3, "b*": 3, "C*": 4}, "sunlight_absorbed_by_an_opaque_piece_percent": 44, "daylight_through_a_10_nm_film_percent": 23, "width_of_hyperbolic_range_eV": 0.0, "absorption_of_a_small_sphere_in_water_um2_per_um3": {"400 to 700 nm": 14, "700 to 1350 nm": 4.8}, "mean_interband_ε2_from_800_to_2500_nm": 29}, "structure": {"cell": {"a": 4.293, "c": 10.15}, "sites": [["La", "2a", 0, 0, 0], ["Ru", "2a", 0, 0, 0.3368], ["Ge", "2a", 0, 0, 0.5769], ["Si", "4b", 0, 0.5, 0.2395]], "relaxed_in": "r²SCAN", "starting_structure": "a calculated one from the Open Quantum Materials Database"}, "ground_state": {"method": "r²SCAN", "program": "dft", "energy_above_hull_meV_per_atom": 44, "magnetic_order": "none"}, "notes_on_the_results": {"notes": ["The free electrons' plasma energy is 4.04 eV (3.6 across c and 4.8 along c). The plasmon is given for light polarised along c, where the crystal conducts best. That polarisation's ε₁ first rises through zero at 0.74 eV, but with an ε₂ of 31 that is too damped to count as a plasmon. The lowest zero that is sharp, or has little loss, is the plasmon at 15.93 eV.", "Up to 8 eV, the mean ε₂ of the transitions between bands has local peaks of 43 at 1.0 eV, 33 at 1.5 eV and 14 at 4.4 eV. For light polarised along c, the ε₂ of the transitions between bands is already over 1 at 0.3 eV, the lowest energy that is looked at, so no onset is given. A clear window, in which it stays under 1 just above the plasmon, is looked for only where the plasmon lies under 5 eV.", "At 633 nm, by axis, ε is −2.5 + 29i across c and 6.6 + 16i along c. Depending on the polarisation, it reflects 61% across c and 45% along c, a contrast of 16 points.", "Between 0.5 and 5 eV, a small sphere of it in water absorbs with its most prominent peak at 3.32 eV, where its cross-section for each volume is 29 μm² per μm³ and ε is −0.82 + 11i for the polarisation that absorbs most. By 5 eV that cross-section has risen further, to 47. The sphere's plasmon needs ε₁ near −3.5 and a small ε₂.", "From 1.90 eV to 2.52 eV, ε₁ is negative for one polarisation and positive for another, and that is the widest of several such stretches. But to count as hyperbolic it has to be larger in size than ε₂ in both, and no such range is 0.05 eV wide. Within that stretch it comes nearest at 2.12 eV, where ε is −4.4 + 22i across c and 5.0 + 16i along c."]}, "run_times": {"this_property": ["r²SCAN single point with independent-particle optics (5 atoms, 600 k-points, 71 bands, k·p interpolation between the k-points): 34 s on 4 vCPUs (AMD EPYC)."]}}